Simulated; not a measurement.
{"formula": "Bi2NiSnO6", "space_group": "P2_1/c", "property": "Bader charges", "method": {"name": "r²SCAN+U (U = 2.4 eV on Ni), with Bader's analysis of the density", "program": "our DFT code", "known_error": "In our tests on over 100 crystals, our DFT code's and VASP's mean charges of an element differed by 0.01 e in the median, and by about 0.3 e at most, in perchlorates, where our DFT code's match a calculation with all the electrons."}, "notes": ["A Bader charge is not an oxidation state: in a salt it's usually smaller, and in an alloy it also counts how the atoms share the space.", "Our own script averages the atoms' charges, and gives any maximum of the density on a bond between two like atoms of a non-metal or metalloid to those atoms.", "The values leave out spin–orbit coupling.", "The remaining notes are on the crystal's structure and ground state.", "In our tests on oxides of divalent Mn or Ni, the gap in r²SCAN with a U was mostly too narrow, by up to 1.8 eV.", "With spin–orbit coupling a gap in r²SCAN+U is usually too narrow, so it needn't be nearer the real one than the gap without.", "r²SCAN+U can choose the wrong magnetic order, or give one to a crystal that really has none."], "structure": {"cell": {"a": 5.491, "b": 5.839, "c": 9.589, "beta": 124.41}, "sites": [["Bi", "4e", 0.2409, 0.0483, 0.7507], ["Ni", "2a", 0, 0, 0], ["Sn", "2d", 0.5, 0, 0.5], ["O", "4e", 0.1365, 0.1863, 0.4514], ["O", "4e", 0.2707, 0.6953, 0.4495], ["O", "4e", 0.3621, 0.0346, 0.25]], "relaxed_in": "r²SCAN+U (U = 2.4 eV on Ni)", "starting_structure": "a calculated one from the Alexandria database"}, "values": {"mean_charges_e": {"Bi": 1.95, "Ni": 1.35, "Sn": 2.52, "O": -1.3}, "mean_basin_volumes_Å3": {"Bi": 16.8, "Ni": 9.0, "Sn": 9.7, "O": 12.4}}, "ground_state": {"method": "r²SCAN+U", "program": "our DFT code", "energy_above_hull_meV_per_atom": 61, "magnetic_order": "antiferromagnetic"}, "run_times": {"this_property": ["Our DFT code, r²SCAN+U single point with Bader charges (20 atoms, 150 k-points, spin-polarised): 64 s on 16 vCPUs (AMD EPYC)."]}}